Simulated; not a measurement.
{"formula": "CuSbS2", "space_group": "Pnma", "property": "Mössbauer parameters", "of": {"nucleus": "121Sb"}, "method": {"name": "r²SCAN+rVV10", "program": "dft", "known_error": "In our tests its isomer shifts missed 16 measured ones by 0.5 mm/s on average, and its quadrupole couplings missed 83 measured ones of various elements, three of them Sb's, by 10% in the median."}, "notes": ["The parameters are for atoms at rest. Velocities are for the γ ray of 37.13 keV. The coupling is eQVzz, for the ground level's tabulated quadrupole moment Q of −543 mb (Stone, IAEA, INDC(NDS)-0833, 2021).", "The isomer shift is against InSb, from the density at the nucleus by a straight line that is fitted to the measured shifts of 16 sites. In our tests that line put InSb itself at +0.47 mm/s, and not at zero. How well it ranks similar crystals hasn't been tested.", "Spin–orbit coupling is left out, which can move the gradients at and beside Sb. In our tests it moved some heavy elements' by next to nothing, and Bi's in Bi₂Se₃ by over half.", "The remaining notes are on the crystal's structure and ground state.", "A crystal with this formula and space group has been made, but this one began from another, predicted structure, and needn't have the same arrangement of atoms.", "r²SCAN+rVV10 puts Cu's and Ag's filled d levels too high, so such a compound's gap is typically 0.6 to 1.1 eV too narrow, and can close."], "values": {"sites": {"Sb": {"isomer_shift_mm_per_s": -6.77, "quadrupole_coupling_mm_per_s": 5.83, "Vzz_1e21_V_per_m2": -13.3, "asymmetry": 0.36, "Vzz_axis": "at 42° to its shortest bond (to S)"}}}, "structure": {"cell": {"a": 14.874, "b": 3.859, "c": 6.198}, "sites": [["Cu", "4c", 0.0408, 0.25, 0.0852], ["Sb", "4c", 0.37, 0.25, 0.9823], ["S", "4c", 0.0196, 0.25, 0.7254], ["S", "4c", 0.1822, 0.25, 0.2279]], "relaxed_in": "r²SCAN+rVV10", "starting_structure": "a calculated one from the Alexandria database"}, "ground_state": {"method": "r²SCAN+rVV10", "program": "dft", "energy_above_hull_meV_per_atom": 99, "magnetic_order": "none"}, "notes_on_the_results": {"notes": ["By Löwdin's projections, Sb's valence shell holds 1.89 s and 2.34 p electrons, of which the p orbital along the axis of Vzz holds 0.86 electrons, and the two across it 0.74 each on average. These counts move charge from anions to cations, so they compare only between sites with like neighbours, and to about 0.03 electron. In our tests an imbalance of under 0.2 electron followed the gradient poorly. In a few test crystals an s electron was worth about −19 mm/s of shift, and a p electron +1.", "The remaining notes are on the crystal's structure and ground state.", "Another structure of this formula, a measured one (COD 9009503) in space group Pnma too but with its atoms arranged differently, lies 97 meV per atom below the crystal."]}, "run_times": {"this_property": ["r²SCAN+rVV10 single point with electric field gradients (16 atoms, 112 k-points): 12 s on 16 vCPUs (AMD EPYC).", "r²SCAN+rVV10 single point (16 atoms, 112 k-points): 21 s on 16 vCPUs (AMD EPYC).", "Together these used 8.8 vCPU-minutes."]}}